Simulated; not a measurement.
{"formula": "FeNi5", "space_group": "Amm2", "property": "relaxed structure and formation energy", "method": {"name": "r²SCAN", "program": "dft", "known_error": "On magnetic metals in our tests, it missed measured formation enthalpies by 0.08 eV per atom and volumes by 2% on average. Its competing phases and elements may have used any of our builds. Put on one zero, their energies agreed within 0.13 meV per atom in nine of ten, but about one magnetic run in fifty ended in another state."}, "notes": ["A learned potential took the relaxation's first steps, and DFT finished it. No distortion of lower symmetry was looked for, except any that an order of spins or orbitals brings, so the crystal may be unstable against one.", "The hull is built from a list of measured and predicted phases of these elements, in the same method. Most of those were relaxed by a learned potential and then loosely by DFT, which in a few left the potential's cell as it was.", "In our tests the cohesive energies of 22 transition metals missed by 0.4 eV per atom on average, and a compound carries its elements' errors in proportion.", "The states at the Fermi level are averaged over about 0.1 eV.", "A label such as Ni1 counts that element's sites, in the structure's order.", "The formation energy is relative to ferromagnetic bcc Fe and ferromagnetic fcc Ni.", "r²SCAN puts the magnetic metals Cr, Fe and Co too low in energy beside many of their compounds, so one that has been made can seem unstable, most of all where that element is among its competing phases. In our tests, the formation energies of CoSb, Co₂P, Zr₂Co, HfCo₂, FeGe, FeSi and Cr₃Si lay about 0.1 to 0.2 eV per atom above measured ones, but those of Pt's alloys with Cr or Fe (CrPt₃, FePt, FePt₃ and Fe₃Pt) lay about as far below.", "r²SCAN can give a metal moments that are too large, or that the real one lacks, and can choose the wrong order."], "values": {"formation_energy_eV_per_atom": -0.026, "energy_above_hull_meV_per_atom": 63, "cohesive_energy_eV_per_atom": 4.68, "band_gap_eV": 0.0, "states_at_fermi_level_per_eV_per_atom": 1.05, "unenhanced_sommerfeld_coefficient_mJ_per_K2_per_mol_of_atoms": 2.49, "density_g_per_cm3": 9.01, "volume_Å3_per_atom": 10.73, "magnetic_order": "ferromagnetic", "kind_of_order_is_decided_in_this_method": true, "net_moment_μB_per_formula_unit": 6.52, "dimensions_of_bonding": 3, "is_polar": true, "nearest_neighbours_Å": {"Ni–Ni": 2.45, "Fe–Ni": 2.47}, "neighbours": {"Fe": "10 Ni (2 at 2.47, 6 at 2.48 and 2 at 2.49 Å) and 2 Fe at 2.48 Å [anticuboctahedron]", "Ni1": "10 Ni (8 at 2.47 and 2 at 2.48 Å) and 2 Fe at 2.49 Å [anticuboctahedron]", "Ni2": "10 Ni (6 at 2.47 and 4 at 2.48 Å) and 2 Fe at 2.47 Å [anticuboctahedron]", "Ni3": "10 Ni (6 at 2.47, 2 at 2.48 and 2 at 2.51 Å) and 2 Fe at 2.48 Å [anticuboctahedron]", "Ni4": "8 Ni at 2.45 to 2.51 Å and 4 Fe at 2.48 Å [anticuboctahedron]", "Ni5": "12 Ni (2 at 2.45, 6 at 2.47 and 4 at 2.48 Å) [anticuboctahedron]"}, "lowest_mixture_of_other_formulas": [{"formula": "FeNi8", "space_group": "I4/mmm", "share_of_atoms": 0.6, "formation_energy_eV_per_atom": -0.06, "structure_is_from": "Alexandria"}, {"formula": "FeNi3", "space_group": "Pm-3m", "share_of_atoms": 0.4, "formation_energy_eV_per_atom": -0.13, "structure_is_from": "the Materials Project"}], "energy_above_that_mixture_meV_per_atom": 63}, "structure": {"cell": {"a": 4.032, "b": 2.483, "c": 12.86}, "sites": [["Fe", "2a", 0, 0, 0], ["Ni", "2a", 0, 0, 0.3319], ["Ni", "2a", 0, 0, 0.6662], ["Ni", "2b", 0.5, 0, 0.1122], ["Ni", "2b", 0.5, 0, 0.4424], ["Ni", "2b", 0.5, 0, 0.7779]], "relaxed_in": "r²SCAN", "before_relaxation": {"source": "a calculated one from the Alexandria database", "space_group": "Amm2", "cell": {"a": 4.079, "b": 2.494, "c": 12.98}, "sites": [["Fe", "2a", 0, 0, 0], ["Ni", "2a", 0, 0, 0.3324], ["Ni", "2a", 0, 0, 0.6655], ["Ni", "2b", 0.5, 0, 0.1105], ["Ni", "2b", 0.5, 0, 0.4423], ["Ni", "2b", 0.5, 0, 0.7767]]}}, "notes_on_the_results": {"notes": ["Another structure of this formula, one from Alexandria in space group Cmmm, lies 60 meV per atom below the crystal. That structure has a formation energy of −0.085 eV per atom and 10.7 Å³ per atom, and is listed with 6 atoms in its primitive cell. On its own mesh of k-points, that structure's gap is zero in r²SCAN."]}, "run_times": {"relaxation_and_ground_state": ["The learned potential PET-OMat, first guess at the structure, which DFT may not use (6 atoms): 14 s on 4 vCPUs (AMD EPYC).", "r²SCAN single point, 8 runs (6 atoms): from 15 s (864 k-points, light settings) to 87 s (1,280 k-points, spin-polarised) on 4 vCPUs (AMD EPYC), summing to 5.1 min.", "r²SCAN single point, 8 runs (spin-polarised): from 13 s (12 atoms, 432 k-points, light settings) to 91 s (24 atoms, 240 k-points, light settings) on 16 vCPUs (AMD EPYC), summing to 5.3 min.", "r²SCAN relaxation, 4 runs (spin-polarised): from 23 s (6 atoms, 540 k-points, 6 steps) to 38 s (12 atoms, 270 k-points, 6 steps) on 16 vCPUs (AMD EPYC), summing to 2.0 min.", "r²SCAN single point with band energies (6 atoms, 1,280 k-points, bands at 561 k-points, spin-polarised): 36 s on 16 vCPUs (AMD EPYC).", "Together these used 2.5 vCPU-hours."]}}